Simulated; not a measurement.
{"film": "amorphous TeO₂", "guest": "Rh", "method": "Plane-wave PAW DFT in our DFT code, at Γ, in fixed periodic cells with one added atom of the guest. Many starts were proposed by a learned potential, and r²SCAN found every structure here, with a cutoff of 330 eV, coarse grids and a held total spin. Energies are single points at those structures, with a free spin and the program's search for lower electronic states, in r²SCAN, r²SCAN+rVV10 and PBEsol at 570 eV, and in HSE06 and DD-PBE0 at 510 eV. (The cutoffs are smooth, and the program's warnings quote their upper ends, 10% higher.) Another method may prefer another site, spin or path than r²SCAN's. DD-PBE0 is PBE0 with 1/ε∞ of exact exchange, here 0.22. A full shell with a wide gap was tested for a magnetic state only in r²SCAN. There is no spin–orbit coupling, and no thermal or zero-point term. A cell's highest filled and lowest empty Kohn–Sham levels are given where they lie at the guest, shifted for its images, which can put them outside the gap.", "cells": "The film is modelled by 6 periodic cells, with no surface, which were chosen from 8 for a low energy and a wide gap. First the learned potential PET-MAD-S 1.6 quenched them from the melt at a median rate of about 50 K/ps, with springs to keep hot anions from pairing. r²SCAN, in an earlier build of our DFT code, then aged each by keeping whichever of over 100 local disturbances lowered it, and r²SCAN+rVV10 relaxed it to zero stress. This record uses 2 of them.", "check_against_measurements": "We found no measured energy of solution or charge level to check these against. Ten ions' bonds in silica, two silicate glasses and As₂Se₃ were a mean of 3.7% from those in X-ray absorption, and mostly too long, which missed our mark of 3%. The measured ions have compensating charges nearby, which these lack, and six are in a glass of another composition.", "known_errors": "Cells scatter by a median 0.14 eV, and in 10 trials another seed's first search moved the stablest energy by a mean of 0.15 eV (each about 6% of a typical one), and at worst by 0.65 eV. In cells four times as large, 9 energies at charge +1 moved by a mean of 0.02 eV (about 1%), 16 at +2 by 0.10 eV (2%), and 10 at higher charges by 0.25 eV (5%), and at worst by 0.53 eV. About a tenth of charged sites have a potential that is centred away from the guest, and can be further off. VASP's r²SCAN, at the same structures, differed from 21 energies of solution by a mean of 0.04 eV (1.5%). A search twice as hard found a site over 0.1 eV lower for 16 of 81 charges, and ended that much higher for 3. Real films have rarer and deeper sites, and other defects, than a few small cells do, and their density may differ.", "film_alone": {"atoms_in_a_cell": {"O": 68, "Te": 34}, "density_g_per_cm3": 5.61, "r²SCAN_permittivity_at_Γ_as_a_median_of_three_cells": {"static": 24.56, "optical": 4.49}, "gap_at_Γ_eV": {"r²SCAN": 3.12, "r²SCAN+rVV10": 3.09, "PBEsol": 2.74, "HSE06": 3.91, "DD-PBE0": 4.42}}, "definitions": "An energy of solution is that of moving one atom from its own crystal (fcc Rh, relaxed in each semilocal method on a dense mesh), or from the vacuum, to the lowest site found in a cell. Any electrons go to or from the middle of that method's gap. A real contact sets another Fermi level, and each eV higher adds the charge × 1 eV, so a negative energy needn't mean that the metal dissolves. A charge is the whole cell's, and needn't be the guest's oxidation state. Its images are corrected by Kumagai and Oba's scheme. Charges from −1 to +3 were tried. A learned potential relaxed over 100 starts in a cell, in its voids and its bonds, and at each charge r²SCAN relaxed the lowest few and some others. In cell 1 r²SCAN also started from low sites found there for Al, Mo and Ru. In cell 2 r²SCAN also started from low sites found there for Ni and Ir. The guest replaces no atom, so a slow reaction with the film could end lower. A charge has values only if r²SCAN leaves no loose electron, hole or spin in the film in at least half of the cells, though the film's own bonds may take up or give a pair of electrons. A level under 0 or over the gap lies in a band. Two of the film's atoms count as bonded up to 0.33 Å over their covalent radii's sum, unless both are Si, Ge, B or P and they share two or more N, O or C neighbours. A bond is listed as broken or made only if their distance also changes by over 0.5 Å, and a metal's contacts with metals, Si or Ge aren't listed.", "stablest_charge_at_mid-gap": {"r²SCAN": "+1", "r²SCAN+rVV10": "+1", "PBEsol": "−1", "HSE06": "+1", "DD-PBE0": "+1"}, "references'_moments_μB": {"the_free_atom": 3.0}, "mean_charge_levels_over_the_valence_edge_eV": {"r²SCAN": {"+3/+1": 1.41, "+1/−1": 1.62}, "r²SCAN+rVV10": {"+3/+1": 1.42, "+1/−1": 1.61}, "PBEsol": {"+3/+1": 1.27, "+1/−1": 1.36}, "HSE06": {"+3/+1": 1.93, "+1/−1": 2.21}, "DD-PBE0": {"+3/+1": 2.17, "+1/−1": 2.43}}, "methods_agree_on": {"the_stablest_charge": false, "the_sign_from_its_crystal": true, "the_sign_from_the_free_atom": true}, "by_charge": {"−1": {"mean_from_its_crystal_eV": {"r²SCAN+rVV10": 0.91}, "mean_from_the_free_atom_eV": {"r²SCAN": -4.42, "r²SCAN+rVV10": -4.87, "PBEsol": -5.72, "HSE06": -3.3, "DD-PBE0": -3.44}, "r²SCAN_lowest_sites": {"cell 1": {"charge_correction_in_that_eV": 0.03, "film's_bonds_changed": {"broken": {"Te–O": 6}, "made": {"Te–O": 3}}, "neighbours_Å": "O 2.06, O 2.22, O 2.22, O 2.36, Te 2.52, Te 2.55", "guest's_Bader_charge_e": 0.55, "cell's_moment_μB": 0, "highest_filled_level": {"over_the_film's_valence_edge_eV": 0.68, "share_on_the_guest": 0.21}, "lowest_empty_level": {"over_the_film's_valence_edge_eV": 2.57, "share_on_the_guest": 0.35}}, "cell 2": {"charge_correction_in_that_eV": 0.03, "film's_bonds_changed": {"broken": {"Te–O": 6}, "made": {"Te–O": 3}}, "neighbours_Å": "O 2.06, O 2.11, O 2.25, O 2.40, Te 2.45, Te 2.50", "guest's_Bader_charge_e": 0.46, "cell's_moment_μB": 0, "highest_filled_level": {"over_the_film's_valence_edge_eV": 0.64, "share_on_the_guest": 0.19}, "lowest_empty_level": {"over_the_film's_valence_edge_eV": 2.75, "share_on_the_guest": 0.31}}}}, "0": {"mean_from_its_crystal_eV": {"r²SCAN": 1.25, "r²SCAN+rVV10": 1.17, "PBEsol": 1.36}, "mean_from_the_free_atom_eV": {"r²SCAN": -4.16, "r²SCAN+rVV10": -4.62, "PBEsol": -5.31, "HSE06": -3.35, "DD-PBE0": -3.41}, "r²SCAN_lowest_sites": {"cell 1": {"film's_bonds_changed": {"broken": {"Te–O": 4}, "made": {"Te–O": 3}}, "neighbours_Å": "O 2.09, O 2.12, O 2.23, O 2.31, Te 2.42, Te 2.63", "guest's_Bader_charge_e": 0.56, "cell's_moment_μB": 1.0, "guest's_Hirshfeld_moment_μB": 0.62, "highest_filled_level": {"over_the_film's_valence_edge_eV": 1.61, "share_on_the_guest": 0.41}, "lowest_empty_level": {"over_the_film's_valence_edge_eV": 2.65, "share_on_the_guest": 0.38}, "atoms_within_3.6_Å_of_the_guest_xyz": "O 1.48 0.44 -1.40; O -0.99 -0.20 1.86; O -0.54 2.17 -0.01; O 1.67 0.41 1.54; Te 0.49 -2.32 0.48; Te -1.60 -0.17 -2.08; Te 0.46 2.09 2.20; O -0.15 -3.06 -1.18; O 2.39 -2.34 0.11; O -0.70 1.83 -2.77; Te 3.11 1.32 0.55; O -3.33 -0.93 0.55; O -3.12 0.91 -1.36; O -0.08 -0.76 -3.48; Te -0.45 3.21 -1.54"}, "cell 2": {"film's_bonds_changed": {"broken": {"Te–O": 3}, "made": {"Te–O": 2}}, "neighbours_Å": "O 2.05, O 2.12, O 2.20, O 2.44, Te 2.51, Te 2.61", "guest's_Bader_charge_e": 0.55, "cell's_moment_μB": 1.0, "guest's_Hirshfeld_moment_μB": 0.53, "highest_filled_level": {"over_the_film's_valence_edge_eV": 1.04, "share_on_the_guest": 0.34}, "lowest_empty_level": {"over_the_film's_valence_edge_eV": 2.02, "share_on_the_guest": 0.38}}}}, "+3": {"mean_from_its_crystal_eV": {"r²SCAN": 1.16, "r²SCAN+rVV10": 1.04, "PBEsol": 1.19}, "mean_from_the_free_atom_eV": {"r²SCAN": -4.24, "r²SCAN+rVV10": -4.75, "PBEsol": -5.48, "HSE06": -3.77, "DD-PBE0": -3.8}, "r²SCAN_lowest_sites": {"cell 1": {"charge_correction_in_that_eV": 0.1, "film's_bonds_changed": {"broken": {"Te–O": 26}, "made": {"Te–O": 26}}, "neighbours_Å": "O 1.98, O 2.00, O 2.00, O 2.08, O 2.09, O 2.24", "guest's_Bader_charge_e": 1.36, "cell's_moment_μB": 0, "highest_filled_level": {"over_the_film's_valence_edge_eV": 0.45, "share_on_the_guest": 0.52}}, "cell 2": {"charge_correction_in_that_eV": 0.43, "film's_bonds_changed": {"broken": {"Te–O": 5}, "made": {"Te–O": 2}}, "neighbours_Å": "O 1.97, O 2.03, O 2.04, O 2.04, O 2.05, O 2.08", "guest's_Bader_charge_e": 1.43, "cell's_moment_μB": 0, "highest_filled_level": {"over_the_film's_valence_edge_eV": -0.02, "share_on_the_guest": 0.57}}}}}, "doubts": ["Some of these results are doubtful; see the notes after them."], "notes_on_the_results": {"doubts": ["No lower charge than the stablest was tried."]}, "run_times": ["the guest's starting places, by geometry alone, 2 runs: 5 s each on 4 vCPUs (AMD EPYC 9755).", "relaxations with a learned potential, and not DFT, 20 runs (103 atoms): 3 to 13 s each on one shared H100.", "relaxations at each charge, in r²SCAN at the searches' cutoff, in our DFT code, 2 runs (103 atoms): 226 to 253 s each on one H100.", "relaxations at each charge, in r²SCAN at the searches' cutoff, in our DFT code, 11 runs (103 atoms): 652 to 1,859 s each on 4 vCPUs (AMD EPYC 9755).", "relaxations of the film with the guest taken out, in r²SCAN at the searches' cutoff, in our DFT code, 4 runs (102 atoms): 543 to 1,682 s each on 4 vCPUs (AMD EPYC 9755).", "single points in r²SCAN, then r²SCAN+rVV10, then PBEsol, with the search for lower states, in our DFT code, 12 runs (102 to 103 atoms): 82 to 417 s each on 8 vCPUs (AMD EPYC, AMD EPYC 9755).", "single points in HSE06, then DD-PBE0, with the search for lower states, in our DFT code, 2 runs (102 atoms): 13 to 18 s each on one H200.", "single points in r²SCAN, with the search for lower states, in our DFT code, 3 runs (102 atoms): 86 to 181 s each on 8 vCPUs (AMD EPYC 9755).", "single points in HSE06, then DD-PBE0, with the search for lower states, in our DFT code, 10 runs (103 atoms): 28 to 63 s each on one H100.", "the free atom in r²SCAN, in our DFT code (1 atoms): 34 s on 8 vCPUs (AMD EPYC).", "the free atom in r²SCAN+rVV10, in our DFT code (1 atoms): 91 s on 8 vCPUs (Intel Xeon).", "the free atom in PBEsol, in our DFT code (1 atoms): 21 s on 8 vCPUs (AMD EPYC).", "the free atom in HSE06, in our DFT code (1 atoms): 59 s on 8 vCPUs (Intel Xeon).", "the free atom in DD-PBE0, in our DFT code (1 atoms): 42 s on 8 vCPUs (AMD EPYC).", "the guest's own crystal, relaxed in r²SCAN, in our DFT code (1 atoms): 12 s on 8 vCPUs (AMD EPYC).", "the guest's own crystal, relaxed in r²SCAN+rVV10, in our DFT code (1 atoms): 25 s on 8 vCPUs (Intel Xeon).", "the guest's own crystal, relaxed in PBEsol, in our DFT code (1 atoms): 13 s on 8 vCPUs (AMD EPYC)."]}